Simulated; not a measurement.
{"formula": "SrLaCuSe2S", "space_group": "Cmcm", "property": "phonon spectrum", "method": {"name": "harmonic phonons by finite displacements in r²SCAN+rVV10", "program": "Our DFT code for the forces and phonopy 4.13 for the interpolation, with our own scripts for the force constants and sums", "known_error": "In our tests of r²SCAN, 11 of 136 crystals with a measured structure had an imaginary mode, and in 7 crystals whose lowest mode was at 20i to 73i cm⁻¹, VASP's lay within 9 cm⁻¹ of it."}, "notes": ["The force constants are from frozen waves at 6 distinct wavevectors, on a superlattice that is at least 8 Å across.", "The LO–TO splitting is from Born charges and ε∞ found by perturbation theory in our DFT code with r²SCAN.", "The optical frequencies at Γ are without the shift of the longitudinal modes.", "The zone's boundary is listed only where a wave doubles the cell.", "The dispersion's lines are in the reciprocal axes of the conventional cell, and run from Γ up to the wave that doubles the primitive cell. A point with * is interpolated, which is least sure for the lowest branches, and can make a real mode imaginary. At ζ = 0 the longitudinal modes have their shift for that direction. On a superlattice under 10 Å across, a low mode with * can be off by half or more, as one was in our test of HfVGe.", "A negative frequency is an imaginary one.", "Wavevectors q are in the reciprocal axes of the conventional cell. After ≡ comes the shortest equivalent one.", "The remaining notes are on the crystal's structure and ground state.", "r²SCAN+rVV10 puts Cu's and Ag's filled d levels too high, so such a compound's gap is typically 0.6 to 1.1 eV too narrow, and can close."], "caution": "Some of these results are doubtful; see the notes after them.", "structure": {"cell": {"a": 4.136, "b": 13.277, "c": 10.838}, "sites": [["Sr", "4c", 0, 0.2622, 0.25], ["La", "4a", 0, 0, 0], ["Cu", "4c", 0, 0.5279, 0.25], ["Se", "8f", 0, 0.3523, 0.5773], ["S", "4c", 0, 0.9292, 0.25]], "relaxed_in": "r²SCAN+rVV10", "starting_structure": "a calculated one from the Open Quantum Materials Database"}, "values": {"has_imaginary_modes": true, "most_imaginary_frequency_cm-1": -23, "most_imaginary_at": "q = (1, 0, 0) ≡ (0, 1, 0)", "highest_frequency_cm-1": 293, "optical_frequencies_at_gamma_cm-1": [57, 63, 65, 66, 70, 75, 85, 87, 93, 101, 102, 105, 111, 124, 130, 135, 142, 144, 150, 153, 155, 165, 178, 179, 180, 183, 183, 186, 189, 227, 228, 251, 290], "highest_longitudinal_frequency_at_gamma_cm-1": 293, "frequencies_at_zone_boundary_cm-1": {"q = (1, 0, 0) ≡ (0, 1, 0)": [-23, 45, 49, 66, 67, 69, 69, 70, 71, 74, 82, 84, 92, 102, 105, 116, 117, 132, 138, 144, 148, 150, 150, 154, 164, 171, 180, 184, 186, 188, 194, 197, 236, 243, 251, 285], "q = (0, 0, 1/2)": [28, 28, 37, 37, 57, 57, 70, 70, 88, 88, 95, 95, 98, 98, 115, 115, 121, 121, 138, 138, 148, 148, 158, 158, 174, 174, 181, 181, 184, 184, 186, 186, 227, 227, 292, 292], "q = (1, 0, 1/2) ≡ (0, 1, 1/2)": [34, 34, 56, 56, 69, 69, 69, 69, 74, 74, 88, 88, 94, 94, 104, 104, 135, 135, 135, 135, 146, 146, 157, 157, 166, 166, 176, 176, 187, 187, 196, 196, 236, 236, 278, 278], "q = (1/2, 1/2, 0)": [60, 68, 68, 71, 75, 80, 82, 83, 84, 85, 86, 95, 99, 103, 106, 124, 132, 138, 152, 153, 155, 158, 158, 159, 160, 168, 171, 175, 189, 190, 219, 222, 229, 233, 249, 280], "q = (1/2, 1/2, 1/2)": [65, 65, 75, 75, 75, 75, 80, 80, 84, 84, 98, 98, 104, 104, 111, 111, 136, 136, 149, 149, 158, 158, 159, 159, 164, 164, 172, 172, 190, 190, 219, 219, 231, 231, 268, 268]}, "dispersion_cm-1": {"(ζ, 0, 0)": {"ζ = 0": [0, 0, 0, 56, 63, 65, 66, 70, 75, 85, 87, 93, 101, 102, 105, 111, 124, 130, 135, 142, 144, 153, 155, 165, 170, 178, 179, 180, 183, 183, 189, 227, 228, 233, 251, 290], "ζ = 1/2*": [61, 67, 69, 71, 75, 80, 82, 83, 84, 85, 87, 95, 98, 106, 106, 117, 138, 142, 145, 153, 158, 158, 158, 159, 160, 168, 169, 175, 189, 191, 219, 222, 229, 234, 249, 280], "ζ = 1": [-23, 45, 49, 66, 67, 69, 69, 70, 71, 74, 82, 84, 92, 102, 105, 116, 117, 132, 138, 144, 148, 150, 150, 154, 164, 171, 180, 184, 186, 188, 194, 197, 236, 243, 251, 285]}, "(0, ζ, 0)": {"ζ = 0": [0, 0, 0, 56, 63, 65, 66, 70, 75, 85, 92, 93, 101, 102, 105, 111, 130, 135, 138, 142, 144, 150, 153, 155, 165, 178, 179, 181, 183, 183, 186, 209, 228, 248, 251, 290], "ζ = 1/2*": [12, 32, 41, 45, 64, 66, 68, 69, 71, 85, 87, 89, 97, 102, 104, 111, 130, 133, 141, 142, 143, 149, 152, 153, 166, 173, 174, 185, 187, 187, 192, 201, 232, 246, 251, 288], "ζ = 1": [-23, 45, 49, 66, 67, 69, 69, 70, 71, 74, 82, 84, 92, 102, 105, 116, 117, 132, 138, 144, 148, 150, 150, 154, 164, 171, 180, 184, 186, 188, 194, 197, 236, 243, 251, 285]}, "(0, 0, ζ)": {"ζ = 0": [0, 0, 0, 58, 63, 65, 66, 70, 75, 85, 87, 101, 102, 104, 107, 111, 124, 130, 135, 142, 144, 150, 155, 165, 170, 178, 180, 182, 183, 183, 186, 189, 227, 228, 290, 293], "ζ = 1/4*": [13, 19, 30, 51, 53, 64, 69, 70, 80, 88, 90, 99, 100, 102, 108, 115, 122, 127, 136, 140, 146, 149, 156, 162, 171, 178, 179, 182, 183, 183, 185, 188, 227, 227, 291, 293], "ζ = 1/2": [28, 28, 37, 37, 57, 57, 70, 70, 88, 88, 95, 95, 98, 98, 115, 115, 121, 121, 138, 138, 148, 148, 158, 158, 174, 174, 181, 181, 184, 184, 186, 186, 227, 227, 292, 292]}}, "density_of_states": {"bin_width_cm-1": 20, "percent_of_modes": [0, 1, 4, 15, 14, 9, 7, 14, 12, 7, 3, 7, 1, 3, 2], "percent_imaginary": 0.1}, "mean_frequency_cm-1": null, "zero_point_energy_meV_per_atom": null, "vibrational_entropy_J_per_K_mol_atoms": null, "isochoric_heat_capacity_J_per_K_mol_atoms": null}, "ground_state": {"method": "r²SCAN+rVV10", "program": "our DFT code", "energy_above_hull_meV_per_atom": 30, "magnetic_order": "none"}, "notes_on_the_results": {"notes": ["There are imaginary modes at 1 of the 6 wavevectors that were calculated. The lowest calculated mode is 23i cm⁻¹ at the zone-boundary point q = (1, 0, 0) ≡ (0, 1, 0). It has 36% of its kinetic energy on Sr, 36% on Se and 26% on La. Sr moves furthest. So the crystal would probably distort at 0 K, unless zero-point motion prevents it. Heat can make such a structure stable, which harmonic phonons can't show.", "The sums over the modes don't count as values, since they need every mode to be real. With every imaginary mode taken as a real one of the same size, the sums over the zone give a mean frequency of 137 cm⁻¹, a zero-point energy of 25.5 meV per atom, and at 298 K an entropy of 38.5 and a heat capacity of 23.9 J/(K·mol of atoms)."]}, "run_times": {"this_property": ["Our DFT code, r²SCAN+rVV10 single point (12 atoms, 96 k-points): 24 s on 4 vCPUs (AMD EPYC).", "Our DFT code, r²SCAN+rVV10 single point, 54 runs: from 13 s (12 atoms, 96 k-points) to 41 s (24 atoms, 48 k-points) on 16 vCPUs (AMD EPYC), summing to 25 min.", "Our DFT code, r²SCAN DFPT permittivity and Born charges with their ground state (12 atoms, 81 k-points, further k-points of its own for the field's response): 54 s on 16 vCPUs (AMD EPYC).", "phonopy, phonon spectrum and thermal properties from given force constants (12 atoms): 3 s on 4 vCPUs (AMD EPYC).", "phonopy, phonon density of states from given force constants (12 atoms): 2 s on 4 vCPUs (AMD EPYC).", "phonopy, phonon dispersion from given force constants (12 atoms): 2 s on 4 vCPUs (AMD EPYC).", "Together these used 7.0 vCPU-hours."]}}